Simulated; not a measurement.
{"formula": "KAgSe", "space_group": "P6_3/mmc", "property": "relaxed structure and formation energy", "method": {"name": "r²SCAN+rVV10", "program": "dft"}, "notes": ["A learned potential took the relaxation's first steps, and DFT finished it. No distortion of lower symmetry was looked for, except any that an order of spins or orbitals brings, so the crystal may be unstable against one.", "The hull is built from a list of measured and predicted phases of these elements, in the same method. Most of those were relaxed by a learned potential and then loosely by DFT, which in a few left the potential's cell as it was.", "In our tests the cohesive energies of 22 transition metals missed by 0.4 eV per atom on average, and a compound carries its elements' errors in proportion.", "The formation energy is relative to bcc K, fcc Ag and trigonal Se.", "r²SCAN+rVV10 puts Cu's and Ag's filled d levels too high, so such a compound's gap is typically 0.6 to 1.1 eV too narrow, and can close."], "caution": "Some of these results are doubtful; see the notes after them.", "structure": {"cell": {"a": 4.523, "c": 8.952}, "sites": [["K", "2a", 0, 0, 0], ["Ag", "2c", "1/3", "2/3", 0.25], ["Se", "2d", "1/3", "2/3", 0.75]], "relaxed_in": "r²SCAN+rVV10", "before_relaxation": {"source": "a calculated one from the Alexandria database", "space_group": "P6_3/mmc", "cell": {"a": 4.569, "c": 9.444}, "sites": [["K", "2a", 0, 0, 0], ["Ag", "2c", "1/3", "2/3", 0.25], ["Se", "2d", "1/3", "2/3", 0.75]]}}, "values": {"formation_energy_eV_per_atom": -0.803, "energy_above_hull_meV_per_atom": 0, "cohesive_energy_eV_per_atom": 3.07, "band_gap_eV": 0.58, "gap_is_direct": true, "least_direct_gap_eV": 0.58, "density_g_per_cm3": 4.73, "volume_Å3_per_atom": 26.43, "magnetic_order": "none", "dimensions_of_bonding": 3, "is_polar": false, "nearest_neighbours_Å": {"Ag–Se": 2.61, "K–Ag": 3.44}, "neighbours": {"K": "6 Ag at 3.44 Å and 6 Se at 3.44 Å [KSe₆ octahedron, angles 82 to 98°]", "Ag": "3 Se at 2.61 Å and 6 K at 3.44 Å [AgSe₃ trigonal plane]", "Se": "3 Ag at 2.61 Å and 6 K at 3.44 Å"}, "lowest_mixture_of_other_formulas": [{"formula": "K2Ag4Se3", "space_group": "C2/m", "share_of_atoms": 0.6, "formation_energy_eV_per_atom": -0.612, "structure_is_from": "the Materials Project"}, {"formula": "K3AgSe2", "space_group": "R-3c", "share_of_atoms": 0.4, "formation_energy_eV_per_atom": -1.04, "structure_is_by_analogy": true}], "energy_above_that_mixture_meV_per_atom": -20}, "measured": ["Measured on KAgSe (PbFCl type, P4/nmm): density 4.84 g/cm³ (X-ray density, X-ray diffraction).", "Measured on KAgSe (P4/nmm): volume 25.84 Å³/atom (diffraction)."], "notes_on_the_results": {"notes": ["With a gap as narrow as this crystal's, r²SCAN+rVV10 can put the wrong valley lowest, as it does in Ge.", "Through its 3 Se, Ag shares corners with 6 Ag (Ag–Se–Ag 120°). That count leaves out K.", "Another structure of this formula, a measured one (COD 1509424) in space group P4/nmm, lies 8 meV per atom above the crystal.", "The relaxed crystal is itself among the listed phases, one built by analogy with a form of KCuSe.", "No moments survive from a start with parallel spins.", "The band gap is direct, at Γ."], "on_the_method": {"known_error": "On compounds with a large volume per atom in our tests, it missed measured formation enthalpies by 0.06 eV per atom and volumes by 1.7% on average. Its competing phases and elements may have used any of our builds. Put on one zero, their energies agreed within 0.13 meV per atom in nine of ten, but about one magnetic run in fifty ended in another state."}}, "run_times": {"relaxation_and_ground_state": ["The learned potential PET-MAD, first guess at the structure, which DFT may not use (6 atoms): 10 s on 4 vCPUs (AMD EPYC).", "r²SCAN+rVV10 single point, 3 runs (6 atoms): from 9 s (75 k-points, spin-polarised) to 14 s (384 k-points) on 4 vCPUs (Intel Xeon), summing to 33 s.", "r²SCAN+rVV10 relaxation (6 atoms, 196 k-points, 5 steps): 17 s on 4 vCPUs (Intel Xeon).", "r²SCAN+rVV10 single point with band energies, 2 runs (6 atoms, 196 k-points): 8 s (bands at 3 k-points) and 15 s (bands at 76 k-points) on 4 vCPUs (Intel Xeon).", "Together these used 5.5 vCPU-minutes."]}}